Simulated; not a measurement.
{"formula": "Ti5FeRu4", "space_group": "P4/mmm", "property": "magnetocrystalline anisotropy and orbital moments", "method": {"name": "r²SCAN with spin–orbit coupling, in the projected form, by second variation, summed by tetrahedra", "program": "dft", "known_error": "On 20 ferromagnetic metals in our tests, given their measured structures and orders, it had the measured easy direction for 16 and the anisotropy constant within a factor of two for 10, but another order can reverse its sign. r²SCAN has no unique form for spins that can tilt. On 60 random magnets with small cells, in the DFT code but with smearing, older PAW data and coarser k-meshes, the spin–orbit part in its multicollinear form, which we trust less, differed from the projected form's by a median of 21%, and had the other sign for 6. In the projected form, second variation came within 10% of self-consistent runs for 56 of the 58 of those that had both."}, "notes": ["The anisotropy is for 0 K, and includes the dipolar energy. We haven't tested the orbital moments against measurements.", "An element's sites are numbered as they come in the structure.", "The remaining notes are on the crystal's structure and ground state.", "r²SCAN puts the magnetic metals Cr, Fe and Co too low in energy beside many of their compounds, so one that has been made can seem unstable, most of all where that element is among its competing phases.", "r²SCAN can give a metal moments that are too large, or that the real one lacks, and can choose the wrong order."], "caution": "The crystal's structure or ground state is in some doubt; see the notes after the results.", "values": {"anisotropy_constant_MJ_per_m3": -0.097, "anisotropy_energy_meV_per_magnetic_atom": -0.086, "easy_plane_at_right_angles_to": "c", "direction_is_clear_of_the_k_point_error": true, "orbital_moments_μB": {"spins along c": {"Ti3": -0.008, "Fe": 0.023, "Ru2": 0.003}, "spins along a": {"Ti3": -0.01, "Fe": 0.023, "Ru2": 0.002}}}, "structure": {"cell": {"a": 3.052, "c": 15.207}, "sites": [["Ti", "1a", 0, 0, 0], ["Ti", "2g", 0, 0, 0.2027], ["Ti", "2g", 0, 0, 0.4048], ["Fe", "1d", 0.5, 0.5, 0.5], ["Ru", "2h", 0.5, 0.5, 0.101], ["Ru", "2h", 0.5, 0.5, 0.3029]], "relaxed_in": "r²SCAN", "starting_structure": "a calculated one from the Alexandria database"}, "ground_state": {"method": "r²SCAN", "program": "dft", "energy_above_hull_meV_per_atom": 4, "magnetic_order": "antiferromagnetic", "kind_of_order_is_decided_in_this_method": false}, "notes_on_the_results": {"notes": ["In the calculated order, spins are parallel out to 13.65 Å, and opposed in all of the Fe–Fe pairs at 15.21 Å and in none at 15.26 Å. The real crystal's pattern can be another.", "Spin–orbit coupling is added to the collinear state by second variation. In r²SCAN the spin moments within atomic spheres are Ti3 ±0.36, Fe ±1.39 μB. The magnetic atoms are taken to be those of Fe.", "The spins lie in the plane at right angles to c. Along c they cost 0.086 meV per magnetic atom more, so K = −0.097 MJ/m³, to within about 0.016 from the k-points and how they are summed.", "In meV per magnetic atom, the energy along a less that along c is made of −0.072 from spin–orbit coupling in second variation with smearing, −0.008 from removing the smearing and −0.006 from the dipolar fields between the atoms (without a sample's shape). Half the change in each element's spin–orbit energy is Ti +0.008, Fe −0.032, Ru −0.047. That splits what two elements cause together equally between them, and would add up to the first part if second order were exact.", "Orbital moments are means over a site's atoms, projected on orthogonalised (Löwdin) atomic orbitals, in second variation, and positive where parallel to the atom's spin.", "The dipolar part is summed over the spin density of the run without spin–orbit coupling. It leaves out each atom's field on itself, taking an atom to be all the points that lie nearest to it. With touching spheres as the atoms, it would be −0.004 meV per magnetic atom, in place of −0.006.", "In its projected form, r²SCAN sees the spin density only along the direction that is being tested, so a tilt of the spins away from that direction has no exchange field.", "The finest k-mesh has 1,296 points. The directions' energies are summed on it by tetrahedra, which have no smearing but converge more slowly with the k-mesh. The density, the spin and orbital moments and the elements' shares have a Gaussian smearing of 0.1 eV. The PAW data and the cutoff, of 561 eV, are the defaults of the DFT code.", "The remaining notes are on the crystal's structure and ground state.", "The magnetic order is undecided, since the lowest states are too close to rank with confidence."]}, "run_times": {"this_property": ["r²SCAN single point (20 atoms, 162 k-points, spin-polarised): 31 s on 8 vCPUs (Intel Xeon).", "NumPy and SciPy, dipolar sum over the spin density: 8 s on 8 vCPUs (Intel Xeon).", "r²SCAN single point with force-theorem magnetic anisotropy, continued from the converged state, 2 runs (20 atoms, 162 k-points, spin-polarised): 1.9 min and 5.0 min (1,296-point k-mesh for the non-self-consistent bands) on 8 vCPUs (Intel Xeon).", "Together these used 61 vCPU-minutes."]}}